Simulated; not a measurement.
{"formula": "Y2Sc2BiP", "space_group": "I4mm", "property": "magnetic moments under pressure", "method": {"name": "r²SCAN, from cells of slightly less and more volume with the shape and atoms relaxed, at 0 K", "program": "dft", "known_error": "In our tests of r²SCAN on three strongly magnetic metals, the net moment's fall with pressure was within 12% of the measured one in two of them, but three times too small in YFe₂, and in 29 crystals whose d ln m/d ln V was 1 or more, another meta-GGA found no magnetic order in half, and typically differed by a factor of two in the rest."}, "notes": ["The values leave out spin–orbit coupling.", "The remaining notes are on the crystal's structure and ground state.", "r²SCAN can give a metal moments that are too large, or that the real one lacks, and can choose the wrong order."], "values": {"log_moment_slope_with_log_volume": 1.62, "hydrostatic_bulk_modulus_GPa": 74.7}, "structure": {"cell": {"a": 4.239, "c": 16.054}, "sites": [["Y", "2a", 0, 0, 0], ["Y", "2a", 0, 0, 0.3622], ["Sc", "4b", 0, 0.5, 0.1605], ["Bi", "2a", 0, 0, 0.8005], ["P", "2a", 0, 0, 0.5454]], "relaxed_in": "r²SCAN", "starting_structure": "a calculated one from the Open Quantum Materials Database"}, "ground_state": {"method": "r²SCAN", "program": "dft", "energy_above_hull_meV_per_atom": 79, "magnetic_order": "antiferromagnetic"}, "notes_on_the_results": {"notes": ["With 2% less and more volume (steps of 0.02 in ln V), and the shape and atoms relaxed, in the same magnetic order, the pressure changes by +1.56 and −1.43 GPa, which is a bulk modulus of 74.7 GPa. Each 1% of volume changes a by 0.36% and c by 0.28%.", "The integral of the spin density's size, which is 0.32 μB per atom, changes by −3.19% when squeezed and by +3.28% when stretched, so d ln m/d ln V is 1.62."]}, "run_times": {"this_property": ["r²SCAN relaxation in a fixed cell, 5 runs (12 atoms, 288 k-points, spin-polarised): from 51 s (2 steps) to 2.1 min (3 steps) on 16 vCPUs (Intel Xeon), summing to 7.4 min."]}}